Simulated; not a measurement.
{"formula": "KSrFeBr5", "space_group": "C2/c", "property": "refractive index and optical absorption", "method": {"name": "r²SCAN+U+rVV10 by independent particles, moved to HSE06's gap, without excitons, local fields, phonons or spin–orbit coupling", "program": "dft", "known_error": "We have no test on magnets, and in our tests on 54 other crystals with direct gaps over 1.2 eV, it missed the refractive index measured below the gap by 3% on average."}, "notes": ["In a magnet one shift for all transitions is crude, and those within an ion's own shell, which colour many such crystals, are missing.", "The onsets share the error of HSE06's gap. In our tests on 44 magnetic insulators of 3d metals, HSE06 missed the measured gap, mostly an edge of absorption, by 0.7 eV on average, and was usually too wide.", "The remaining notes are on the crystal's structure and ground state.", "In our tests on five chlorides and bromides, the gap in r²SCAN with a U was up to 1.5 eV too narrow.", "r²SCAN+U+rVV10 can choose the wrong magnetic order, or give one to a crystal that really has none."], "caution": "Some of these results are doubtful; see the notes after them.", "structure": {"cell": {"a": 9.388, "b": 12.663, "c": 10.358, "beta": 112.32}, "sites": [["K", "4e", 0, 0.3576, 0.25], ["Sr", "4a", 0, 0, 0], ["Fe", "4e", 0, 0.6812, 0.25], ["Br", "4e", 0, 0.1066, 0.25], ["Br", "8f", 0.1355, 0.2107, 0.6354], ["Br", "8f", 0.1653, 0.4324, 0.9447]], "relaxed_in": "r²SCAN+U+rVV10 (U = 2.5 eV on Fe)", "starting_structure": "a calculated one from the Alexandria database"}, "values": {"refractive_index_at_long_wavelengths": 1.71, "electronic_permittivity": 2.92, "refractive_index_at_589_nm": 1.74, "refractive_index_at_589_nm_by_polarisation": {"nearly perpendicular to the bc plane": 1.73, "at 5° from c": 1.74, "along b": 1.75}, "birefringence_at_long_wavelengths": 0.014, "birefringence_at_589_nm": 0.016, "abbe_number": 30, "onset_of_direct_absorption_at_1_per_μm_eV": 3.92, "onset_above_band_gap_eV": 0.29, "onset_of_direct_absorption_at_10_per_μm_eV": 5.97, "direct_absorption_at_589_nm_per_μm": 0, "efficiency_of_an_ideal_solar_cell_0.5_μm_thick_by_direct_absorption_percent": 0.1}, "ground_state": {"method": "r²SCAN+U+rVV10", "program": "dft", "energy_above_hull_meV_per_atom": 81, "magnetic_order": "antiferromagnetic", "kind_of_order_is_decided_in_this_method": false}, "notes_on_the_results": {"notes": ["Every transition is moved up by 0.68 eV, which makes the least direct gap 3.63 eV, as in HSE06. That is also its band gap.", "The transition across r²SCAN+U+rVV10's least direct gap is forbidden or nearly so: its Kane energy 2|p|²/m is under 0.01 eV. The first transition at that point whose mean Kane energy is 1 eV or more lies 1.72 eV higher.", "Some polarisation reaches 1 per μm at 3.90 eV, but from 4.18 to 4.45 eV none does, and only at 4.54 eV do they all. The first polarisation lies nearly perpendicular to the bc plane and the last at 50° from a, 32° apart. In between, the strongest absorption falls back to 0.02 per μm, at 4.23 eV.", "Up to 11 eV, the mean ε₂, smoothed by 0.1 eV, has peaks of 0.17 at 4.0 eV, 1.7 at 6.6 eV and 4.3 at 8.7 eV.", "A weaker band lies below the main absorption, and the onset at 1 per μm may be either's.", "The remaining notes are on the crystal's structure and ground state.", "The magnetic order is undecided, since the lowest states are too close to rank with confidence."]}, "run_times": {"this_property": ["HSE06 single point with band energies (32 atoms, 4 k-points, bands at 6 k-points, spin-polarised): 75 s on 32 vCPUs (Intel Xeon).", "r²SCAN+U+rVV10 single point with independent-particle optics (32 atoms, 48 k-points, 24-point k-mesh for the optics, 373 bands, k·p interpolation between the k-points, spin-polarised): 5.8 min on 16 vCPUs (Intel Xeon).", "r²SCAN+U+rVV10 single point with independent-particle optics (32 atoms, 48 k-points, 1 k-point for the optics, 117 empty bands, spin-polarised): 3.3 min on 16 vCPUs (Intel Xeon).", "Together these used 3.1 vCPU-hours."]}}